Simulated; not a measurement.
{"formula": "HfNbGaC", "space_group": "P-3m1", "property": "optical response and colour of a metal", "method": {"name": "r²SCAN", "program": "dft", "known_error": "In our tests on 21 metals, its reflectance near 633 nm missed the measured one by 4 percentage points in the median, but by 19 to 28 in copper, TiN and AuAl₂, and in an earlier test by 38 in VN."}, "notes": ["The spectrum is that of independent particles, without local fields or spin–orbit coupling. The free electrons' damping isn't calculated, but taken as 0.1 eV. The transitions between bands are smeared by 0.1 eV, and their lifetimes, which would smooth peaks and dips, are left out.", "A reflectance is a flat surface's at normal incidence, and the colour is that of its mirror reflection in daylight. They and ε are means over polarisations. The film is free-standing and has that mean ε, and the sunlight is AM1.5G. The sphere is far smaller than the wavelength, and a value for a range is a mean over photon energy. The dip is the lowest clear local minimum from 390 to 750 nm, and its place is only rough.", "The lowest plasmon is taken as the first energy at which ε₁ rises through zero with an ε₂ under 2, or under 5 if that zero is sharp. The strongest peak of energy loss can lie far higher. Over 8 eV ε₁ often grazes zero, so the plasmon can be many eV wide, and another zero could have counted. Its energy hasn't been tested against measurement."], "structure": {"cell": {"a": 3.209, "c": 13.731}, "sites": [["Hf", "2d", "1/3", "2/3", 0.0924], ["Nb", "2d", "1/3", "2/3", 0.4136], ["Ga", "2d", "1/3", "2/3", 0.7442], ["C", "1a", 0, 0, 0], ["C", "1b", 0, 0, 0.5]], "relaxed_in": "r²SCAN", "starting_structure": "a calculated one, made by putting other elements into a structure from the Materials Project or the Crystallography Open Database and relaxing it with the learned potential PET-OMat"}, "values": {"unscreened_plasma_energy_of_free_electrons_eV": 3.02, "least_unscreened_plasma_energy_over_polarisations_eV": 2.9, "polarisation_of_plasmon_and_onset": "none, as they are those of the mean ε", "lowest_plasmon_eV": 18.47, "interband_onset_eV": null, "reflectance_percent": {"450 nm": 51, "550 nm": 49, "633 nm": 50, "650 nm": 50}, "permittivity_at_633_nm": {"ε1": 7.1, "ε2": 19}, "dip_in_reflectance": {"wavelength_nm": 520, "reflectance_percent": 48}, "interband_ε2": {"0.5 eV": 57, "0.75 eV": 39, "1 eV": 31, "1.25 eV": 23, "1.5 eV": 22, "2 eV": 20, "3 eV": 16, "5 eV": 9.7}, "colour_CIELAB": {"L*": 76, "a*": 2, "b*": -2, "C*": 3}, "sunlight_absorbed_by_an_opaque_piece_percent": 47, "daylight_through_a_10_nm_film_percent": 23, "width_of_hyperbolic_range_eV": 0.0, "absorption_of_a_small_sphere_in_water_um2_per_um3": {"400 to 700 nm": 12, "700 to 1350 nm": 5.3}, "mean_interband_ε2_from_800_to_2500_nm": 33}, "ground_state": {"method": "r²SCAN", "program": "dft", "energy_above_hull_meV_per_atom": 35, "magnetic_order": "none"}, "notes_on_the_results": {"notes": ["The free electrons' plasma energy is 3.02 eV (3.1 across c and 2.9 along c). The mean ε₁ first rises through zero at 0.87 eV, but with an ε₂ of 36 that is too damped to count as a plasmon. The lowest zero that is sharp, or has little loss, is the plasmon at 18.47 eV.", "Up to 8 eV, the mean ε₂ of the transitions between bands has a local peak of 11 at 6.5 eV. It is already over 1 at 0.3 eV, the lowest energy that is looked at, so no onset is given. A clear window, in which it stays under 1 just above the plasmon, is looked for only where the plasmon lies under 5 eV.", "The absorption of a small sphere of it in water has no strong, clear peak between 0.5 and 5 eV, but rises to 45 μm² per μm³ by 5 eV. The sphere's plasmon needs ε₁ near −3.5 and a small ε₂.", "From 4.50 eV to 6.08 eV, ε₁ is negative for one polarisation and positive for another, and that is the widest of several such stretches. But to count as hyperbolic it has to be larger in size than ε₂ in both, and no such range is 0.05 eV wide. Within that stretch it comes nearest at 5.76 eV, where ε is −1.2 + 8.7i across c and 1.9 + 10i along c."]}, "run_times": {"this_property": ["r²SCAN single point with independent-particle optics (8 atoms, 784 k-points, 58 empty bands, k·p interpolation between the k-points): 39 min on 4 vCPUs (AMD EPYC)."]}}